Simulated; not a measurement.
{"formula": "La2Pd2Al", "space_group": "P4/mbm", "property": "plasma frequency and Fermi velocity", "method": {"name": "r²SCAN", "program": "The DFT code and BoltzTraP2 26.3.1", "known_error": "In our tests on 28 metals, its plasma frequencies missed the measured ones by 13% in the median and were mostly too high, most of all in the magnets Fe and FeSn, at 1.7 and 2.6 times the measured."}, "notes": ["BoltzTraP2 interpolated the bands from 1440 irreducible k-points. The sums over the Fermi surface are at 300 K, without spin–orbit coupling. The plasma frequency is Drude's, unscreened. All electrons are taken to have one mean free path λ, which isn't calculated. Correlations that make electrons heavier are left out."], "caution": "The crystal's structure or ground state is in some doubt; see the notes after the results.", "structure": {"cell": {"a": 7.673, "c": 4.053}, "sites": [["La", "4g", 0.1782, 0.6782, 0], ["Pd", "4h", 0.3683, 0.8683, 0.5], ["Al", "2b", 0, 0, 0.5]], "relaxed_in": "r²SCAN", "starting_structure": "a calculated one from the Alexandria database"}, "values": {"plasma_frequency_eV": 3.44, "rms_fermi_velocity_1e5_m_per_s": 4.14, "resistivity_times_mean_free_path_1e-16_ohm_m2": 18.3, "lowest_plasma_frequency_eV": 3.26, "highest_plasma_frequency_eV": 3.76, "resistivity_times_mean_free_path_along_best_axis_1e-16_ohm_m2": 16.3, "resistivity_times_mean_free_path_along_worst_axis_1e-16_ohm_m2": 19.5}, "ground_state": {"method": "r²SCAN", "program": "dft", "energy_above_hull_meV_per_atom": 55, "magnetic_order": "none"}, "notes_on_the_results": {"notes": ["The plasma frequency is 3.26 eV in the ab plane and 3.76 along c, with a root mean square of 3.44. On their own k-mesh, these sums have 0.63 states per eV and atom at the Fermi level.", "The resistivity times λ is 19.5 × 10⁻¹⁶ Ω m² in the ab plane and 16.3 along c, with a harmonic mean of 18.3.", "The remaining notes are on the crystal's structure and ground state.", "Another structure of this formula, one from Alexandria in space group C2/c, lies 39 meV per atom below the crystal."]}, "run_times": {"this_property": ["r²SCAN single point with band energies (10 atoms, 180 k-points, bands at 42 k-points): 21 s on 4 vCPUs (Intel Xeon).", "r²SCAN single point with band energies, 9 runs (10 atoms, 180 k-points): from 11 s (bands at 320 k-points) to 28 s (bands at 720 k-points) on 16 vCPUs, summing to 2.7 min.", "BoltzTraP2, band interpolation and Boltzmann transport, 5 runs (10 atoms, 8 bands): from 3 s (42 irreducible k-points) to 14 s (1,440 irreducible k-points) on 4 vCPUs (AMD EPYC), summing to 28 s.", "Together these used 47 vCPU-minutes."]}}